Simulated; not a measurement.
{"series": "Binding of H₂PO₂⁻, to give M(III) with 1 × hypophosphite, at a net charge of +2", "what_changes": "the element M", "about": "These values are gathered from the members' own records, and the series may have further members that aren't given here. A pair of members is compared in the methods that have both. The methods disagree on it if two put it in opposite orders, each by more than any stated margin, and it's otherwise too close to tell if one is within that margin. Signs are counted likewise. A percentage is null where the mean size is within the margin. Agreement between methods doesn't show that they're right.", "quantities": [{"quantity": "log₁₀ K of binding, with 12 outer waters", "methods_and_checks": ["Single points in def2-TZVPD and SMD water, with any CCSD(T) in a local approximation (DLPNO) and near its basis limit, on B3LYP-D4's structures and vibrations of the lowest forms that a learned potential proposed, at 25 °C. Any CCSD(T) has ωB97M-V's outer waters. All methods share their arrangements, which scatter by about 6 kJ/mol a solute, so small differences between members may be chance. Against 553 binding constants that were measured, or follow from measured constants, ωB97M-V's values with 12 outer waters were 2.5 powers of ten off on average (50% of their mean size), with a mean error of +1.8. The other methods' average misses were: PBE0-D3(BJ) 3.3, r²SCAN-D4 2.9, CCSD(T) 2.5 (on 131). Between like-charged cases that differ only in the ion or the ligand, the 2741 changes were off by 67% of their measured mean size, and 92% of the 1754 of a power of ten or more had the right sign. Within one oxidation state, the 2708 changes were off by 67% of their measured mean size, and 92% of the 1736 of a power of ten or more had the right sign. The check of ωB97M-V, whose marks were 2 powers of ten, 50% and 85%, was missed."], "members": [{"member": "Al", "note": "[Al(H₂O)₆]³⁺ + H₂PO₂⁻ ⇌ [Al(H₂PO₂)(H₂O)₅]²⁺ + H₂O.", "ωB97M-V": 3.8, "PBE0-D3(BJ)": 4.5, "r²SCAN-D4": 3.8, "CCSD(T)": 4.2}, {"member": "Fe", "note": "[Fe(H₂O)₆]³⁺ + H₂PO₂⁻ ⇌ [Fe(H₂PO₂)(H₂O)₅]²⁺ + H₂O.", "ωB97M-V": 3.5, "PBE0-D3(BJ)": 3.7, "r²SCAN-D4": 3.6}, {"member": "Ga", "note": "[Ga(H₂O)₆]³⁺ + H₂PO₂⁻ ⇌ [Ga(H₂PO₂)(H₂O)₅]²⁺ + H₂O.", "ωB97M-V": 3.7, "PBE0-D3(BJ)": 4.2, "r²SCAN-D4": 3.5, "CCSD(T)": 4.8}, {"member": "In", "note": "[In(H₂O)₆]³⁺ + H₂PO₂⁻ ⇌ [In(H₂PO₂)(H₂O)₅]²⁺ + H₂O.", "ωB97M-V": 4.1, "PBE0-D3(BJ)": 4.5, "r²SCAN-D4": 4.3, "CCSD(T)": 5.2}, {"member": "Ce", "note": "[Ce(H₂O)₈]³⁺ + H₂PO₂⁻ ⇌ [Ce(H₂PO₂)(H₂O)₇]²⁺ + H₂O.", "ωB97M-V": 3.3, "PBE0-D3(BJ)": 4.1, "r²SCAN-D4": 3.8}], "agreement": {"margin": 0.5, "all methods": {"on_each_member's_sign": {"agree": 5, "disagree": 0}, "on_each_pair's_order": {"agree": 1, "disagree": 0, "too_close_to_tell": 9}}, "PBE0-D3(BJ) against ωB97M-V": {"on_each_member's_sign": {"agree": 5, "disagree": 0}, "on_each_pair's_order": {"agree": 1, "disagree": 0, "too_close_to_tell": 9}, "mean_difference": 0.52, "mean_absolute_difference_as_percent_of_the_mean_size": 14.1, "mean_absolute_difference_in_changes_between_members_as_percent_of_their_mean_size": null}, "r²SCAN-D4 against ωB97M-V": {"on_each_member's_sign": {"agree": 5, "disagree": 0}, "on_each_pair's_order": {"agree": 1, "disagree": 0, "too_close_to_tell": 9}, "mean_difference": 0.12, "mean_absolute_difference_as_percent_of_the_mean_size": 5.4, "mean_absolute_difference_in_changes_between_members_as_percent_of_their_mean_size": null}, "CCSD(T) against ωB97M-V": {"on_each_member's_sign": {"agree": 3, "disagree": 0}, "on_each_pair's_order": {"agree": 0, "disagree": 0, "too_close_to_tell": 3}, "mean_difference": 0.867, "mean_absolute_difference_as_percent_of_the_mean_size": 22.4, "mean_absolute_difference_in_changes_between_members_as_percent_of_their_mean_size": null}}}, {"quantity": "log₁₀ K of binding, with no outer waters", "methods_and_checks": ["Single points in def2-TZVPD and SMD water, with any CCSD(T) in a local approximation (DLPNO) and near its basis limit, on B3LYP-D4's structures and vibrations of the lowest forms that a learned potential proposed, at 25 °C. Each species' form was chosen by ωB97M-V, allowing for outer waters, and so needn't be its lowest without them, or in another method. Against 553 binding constants that were measured, or follow from measured constants, ωB97M-V's values with no outer waters were 9.3 powers of ten off on average (185% of their mean size), with a mean error of +9.3. The other methods' average misses were: PBE0-D3(BJ) 10.0, r²SCAN-D4 10.1, LC-ωPBE-D3(BJ) 10.4, CCSD(T) 9.1 (on 188). Between like-charged cases that differ only in the ion or the ligand, the 2741 changes were off by 121% of their measured mean size, and 93% of the 1754 of a power of ten or more had the right sign. Within one oxidation state, the 2708 changes were off by 120% of their measured mean size, and 93% of the 1736 of a power of ten or more had the right sign. The check of ωB97M-V, whose marks were 2 powers of ten, 50% and 85%, was missed."], "members": [{"member": "Al", "note": "[Al(H₂O)₆]³⁺ + H₂PO₂⁻ ⇌ [Al(H₂PO₂)(H₂O)₅]²⁺ + H₂O.", "ωB97M-V": 13.4, "PBE0-D3(BJ)": 13.9, "r²SCAN-D4": 13.5, "LC-ωPBE-D3(BJ)": 14.0, "CCSD(T)": 13.9}, {"member": "Fe", "note": "[Fe(H₂O)₆]³⁺ + H₂PO₂⁻ ⇌ [Fe(H₂PO₂)(H₂O)₅]²⁺ + H₂O.", "ωB97M-V": 13.8, "PBE0-D3(BJ)": 14.6, "r²SCAN-D4": 15.1, "LC-ωPBE-D3(BJ)": 14.3}, {"member": "Ga", "note": "[Ga(H₂O)₆]³⁺ + H₂PO₂⁻ ⇌ [Ga(H₂PO₂)(H₂O)₅]²⁺ + H₂O.", "ωB97M-V": 12.7, "PBE0-D3(BJ)": 13.2, "r²SCAN-D4": 13.0, "LC-ωPBE-D3(BJ)": 13.1, "CCSD(T)": 13.8}, {"member": "In", "note": "[In(H₂O)₆]³⁺ + H₂PO₂⁻ ⇌ [In(H₂PO₂)(H₂O)₅]²⁺ + H₂O.", "ωB97M-V": 11.3, "PBE0-D3(BJ)": 11.8, "r²SCAN-D4": 11.6, "LC-ωPBE-D3(BJ)": 11.6, "CCSD(T)": 12.4}, {"member": "Ce", "note": "[Ce(H₂O)₈]³⁺ + H₂PO₂⁻ ⇌ [Ce(H₂PO₂)(H₂O)₇]²⁺ + H₂O.", "ωB97M-V": 7.1, "PBE0-D3(BJ)": 7.5, "r²SCAN-D4": 7.6, "LC-ωPBE-D3(BJ)": 7.2}], "agreement": {"margin": 0.5, "all methods": {"on_each_member's_sign": {"agree": 5, "disagree": 0}, "on_each_pair's_order": {"agree": 8, "disagree": 0, "too_close_to_tell": 2}}, "PBE0-D3(BJ) against ωB97M-V": {"on_each_member's_sign": {"agree": 5, "disagree": 0}, "on_each_pair's_order": {"agree": 9, "disagree": 0, "too_close_to_tell": 1}, "mean_difference": 0.54, "mean_absolute_difference_as_percent_of_the_mean_size": 4.6, "mean_absolute_difference_in_changes_between_members_as_percent_of_their_mean_size": 5.2}, "r²SCAN-D4 against ωB97M-V": {"on_each_member's_sign": {"agree": 5, "disagree": 0}, "on_each_pair's_order": {"agree": 8, "disagree": 0, "too_close_to_tell": 2}, "mean_difference": 0.5, "mean_absolute_difference_as_percent_of_the_mean_size": 4.3, "mean_absolute_difference_in_changes_between_members_as_percent_of_their_mean_size": 16.8}, "LC-ωPBE-D3(BJ) against ωB97M-V": {"on_each_member's_sign": {"agree": 5, "disagree": 0}, "on_each_pair's_order": {"agree": 9, "disagree": 0, "too_close_to_tell": 1}, "mean_difference": 0.38, "mean_absolute_difference_as_percent_of_the_mean_size": 3.3, "mean_absolute_difference_in_changes_between_members_as_percent_of_their_mean_size": 7.7}, "CCSD(T) against ωB97M-V": {"on_each_member's_sign": {"agree": 3, "disagree": 0}, "on_each_pair's_order": {"agree": 2, "disagree": 0, "too_close_to_tell": 1}, "mean_difference": 0.9, "mean_absolute_difference_as_percent_of_the_mean_size": 7.2, "mean_absolute_difference_in_changes_between_members_as_percent_of_their_mean_size": 28.6}}}, {"quantity": "the product's shortest bond from the centre to that ligand, in Å", "methods_and_checks": ["B3LYP-D4 in C-PCM water, with no outer waters. Each species' form was chosen by ωB97M-V, allowing for outer waters, and so needn't be its lowest without them, or in another method."], "members": [{"member": "Al", "note": "In [Al(H₂PO₂)(H₂O)₅]²⁺.", "B3LYP-D4": 1.821}, {"member": "Fe", "note": "In [Fe(H₂PO₂)(H₂O)₅]²⁺.", "B3LYP-D4": 1.883}, {"member": "Ga", "note": "In [Ga(H₂PO₂)(H₂O)₅]²⁺.", "B3LYP-D4": 1.906}, {"member": "In", "note": "In [In(H₂PO₂)(H₂O)₅]²⁺.", "B3LYP-D4": 2.105}, {"member": "Ce", "note": "In [Ce(H₂PO₂)(H₂O)₇]²⁺.", "B3LYP-D4": 2.427}]}]}